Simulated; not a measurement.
{"formula": "MgV4O10", "space_group": "P-1", "property": "band gap", "method": {"name": "HSE06, without phonons or spin–orbit coupling", "program": "dft", "known_error": "In our tests on seven magnetic oxides of Ti or V, HSE06's gap was 0.9 to 2.2 eV wider than the measured one."}, "notes": ["Whether the gap is direct is judged in the zone of the magnetic cell, which is twice as large as the crystal's primitive cell and folds its bands.", "Excitations within a partly filled d shell can absorb light far below this gap.", "The remaining notes are on the crystal's structure and ground state.", "r²SCAN+U can choose the wrong magnetic order, or give one to a crystal that really has none.", "A U can give moments to a compound with one d electron that really has none, as it does the metal SrVO₃, and VO₂, whose ions really pair."], "caution": "The crystal's structure or ground state is in some doubt; see the notes after the results.", "structure": {"cell": {"a": 5.635, "b": 5.803, "c": 6.577, "alpha": 91.97, "beta": 103.93, "gamma": 103.05}, "sites": [["Mg", "1a", 0, 0, 0], ["V", "2i", 0.1628, 0.5525, 0.2785], ["V", "2i", 0.3941, 0.658, 0.8359], ["O", "2i", 0.0067, 0.251, 0.7813], ["O", "2i", 0.0582, 0.7199, 0.8083], ["O", "2i", 0.295, 0.574, 0.5392], ["O", "2i", 0.3834, 0.1031, 0.1328], ["O", "2i", 0.3946, 0.5749, 0.1287]], "relaxed_in": "r²SCAN+U (U = 1 eV on V)", "starting_structure": "a calculated one from the Materials Project"}, "values": {"band_gap_eV": 3.23, "gap_type": "indirect, but nearly direct", "least_direct_gap_eV": 3.25, "sizes_of_the_largest_moments_within_atomic_spheres_μB": {"V": 0.69}}, "ground_state": {"method": "r²SCAN+U", "program": "dft", "energy_above_hull_meV_per_atom": 30, "band_gap_eV": 1.89, "magnetic_order": "antiferromagnetic"}, "notes_on_the_results": {"notes": ["The remaining notes are on the crystal's structure and ground state.", "The crystal's relaxation moved far from the starting structure.", "The crystal's relaxation began in space group P1 with 15 atoms in the primitive cell, and ended within 0.03 Å of the higher symmetry of space group P-1.", "Another structure of this formula, one from the Materials Project in space group P-1 too but with its atoms arranged differently, lies 10 meV per atom below the crystal."]}, "run_times": {"this_property": ["HSE06 single point with band energies (30 atoms, 24 k-points, bands at 6 k-points, spin-polarised): 98 s on 16 vCPUs (AMD EPYC)."]}}